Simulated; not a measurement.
{"formula": "YNiO3", "space_group": "P6_3cm", "property": "relaxed structure and formation energy", "method": {"name": "r²SCAN+U (U = 2.4 eV on Ni)", "program": "dft", "known_error": "On oxides and halides with a U in our tests, it missed measured formation enthalpies by 0.03 eV per atom and volumes by 1% on average. Its competing phases and elements may have used any of our builds. Put on one zero, their energies agreed within 0.13 meV per atom in nine of ten, but about one magnetic run in fifty ended in another state."}, "notes": ["A learned potential took the relaxation's first steps, and DFT finished it. No distortion of lower symmetry was looked for, except any that an order of spins or orbitals brings, so the crystal may be unstable against one.", "The hull is built from a list of measured and predicted phases of these elements, in the same method. Most of those were relaxed by a learned potential and then loosely by DFT, which in a few left the potential's cell as it was.", "The energies of the metals with a U, and of O₂, F₂ and Cl₂, each have a shift that is fitted to measured formation enthalpies.", "A label such as Y1 counts that element's sites, in the structure's order.", "The formation energy is relative to hcp Y (ferromagnetic in r²SCAN, unlike the real metal; the moments lower that metal by about 40 meV per Y atom), Ni's fitted energy and O₂'s fitted energy.", "The relaxed crystal is itself among the listed phases, one from the Materials Project.", "r²SCAN+U can choose the wrong magnetic order, or give one to a crystal that really has none."], "caution": "Some of these results are doubtful; see the notes after them.", "values": {"formation_energy_eV_per_atom": -2.381, "energy_above_hull_meV_per_atom": 126, "band_gap_eV": 0.0, "states_at_fermi_level_per_eV_per_atom": 0.04, "unenhanced_sommerfeld_coefficient_mJ_per_K2_per_mol_of_atoms": 0.1, "density_g_per_cm3": 5.35, "volume_Å3_per_atom": 12.15, "magnetic_order": "antiferromagnetic", "kind_of_order_is_decided_in_this_method": false, "net_moment_μB_per_formula_unit": 0.0, "dimensions_of_bonding": 3, "is_polar": true, "nearest_neighbours_Å": {"Ni–O": 1.84, "Y–O": 2.26}, "neighbours": {"Y1 and Y2": "7 O at 2.26 to 2.44 Å [more O from 3.22 Å]", "Ni": "5 O (2 at 1.84, 2 at 2.04 and 1 at 2.06 Å) [NiO₅ trigonal bipyramid]", "O1 and O2": "3 Ni at 2.04 to 2.06 Å and 1 Y at 2.31 to 2.44 Å", "O3 and O4": "1 Ni at 1.84 Å and 3 Y at 2.26 to 2.30 Å"}, "shortest_distances_of_other_pairs_Å": {"Y–Ni": 3.26, "Ni–Ni": 3.51, "Y–Y": 3.52}, "lowest_mixture_of_other_formulas": [{"formula": "Ni7O8", "space_group": "Fm-3m", "share_of_atoms": 0.429, "formation_energy_eV_per_atom": -1.166, "structure_is_from": "our own calculations"}, {"formula": "Y2O2(O2)", "space_group": "C2/m", "share_of_atoms": 0.429, "formation_energy_eV_per_atom": -3.329, "structure_is_by_analogy": true}, {"formula": "Y2O3", "space_group": "Ia-3", "share_of_atoms": 0.143, "formation_energy_eV_per_atom": -3.96, "structure_is_from": "the Materials Project"}], "energy_above_that_mixture_meV_per_atom": 110}, "structure": {"cell": {"a": 6.099, "c": 11.31}, "sites": [["Y", "2a", 0, 0, 0], ["Y", "4b", "1/3", "2/3", 0.0426], ["Ni", "6c", 0.3348, 0, 0.275], ["O", "2a", 0, 0, 0.296], ["O", "4b", "1/3", "2/3", 0.258], ["O", "6c", 0.3078, 0, 0.113], ["O", "6c", 0.3576, 0, 0.4373]], "relaxed_in": "r²SCAN+U (U = 2.4 eV on Ni)", "before_relaxation": {"source": "a calculated one from the Alexandria database", "space_group": "P6_3cm", "cell": {"a": 6.191, "c": 11.371}, "sites": [["Y", "2a", 0, 0, 0], ["Y", "4b", "1/3", "2/3", 0.0413], ["Ni", "6c", 0.3318, 0, 0.2741], ["O", "2a", 0, 0, 0.2948], ["O", "4b", "1/3", "2/3", 0.2562], ["O", "6c", 0.3099, 0, 0.1109], ["O", "6c", 0.3563, 0, 0.4374]]}}, "notes_on_the_results": {"notes": ["The states at the Fermi level are averaged over about 0.1 eV. Its bands overlap so little that this average may be what gives it most of them, so they and the Sommerfeld coefficient are only rough.", "Through its 7 O, each Y shares edges with 6 Y and 3 Ni, and corners with 3 Ni. Through its 5 O, Ni shares edges with 3 Y, and corners with 3 Y and 6 Ni (Ni–O–Ni 119°).", "The crystal lies 126 meV per atom above another structure of this formula, one from the Materials Project in space group Pnma. That structure has a formation energy of −2.508 eV per atom and 10.6 Å³ per atom, and is listed with 20 atoms in its primitive cell. On its own mesh of k-points, that structure's gap is zero in r²SCAN+U (a full calculation may find another magnetic order, and a gap that differs by about 1 eV). The Materials Project or the COD lists a sample in that space group.", "The magnetic order is undecided, since the lowest states are too close to rank with confidence.", "Occupations of the d shells' natural orbitals, out of 1 for each spin, with U = 2.4 eV on Ni: Ni, majority 1.00 × 2, 0.99, 0.98, 0.70 and minority 1.00 × 2, 0.99, 0.34, 0.13.", "The electrons with a U may settle in several states, and this is the lowest that a search found in this cell.", "Any gap is under 0.05 eV, as the valence and conduction bands touch or nearly do.", "The crystal comes out as a metal with its U, which suits insulators: a U favours moments, and an order of charges or orbitals that would open a gap can be missed."]}, "run_times": {"relaxation_and_ground_state": ["The learned potential PET-OMat, first guess at the structure, which DFT may not use (30 atoms): 12 s on 4 vCPUs (AMD EPYC).", "r²SCAN+U single point, 7 runs (30 atoms): from 21 s (108 k-points, light settings) to 47 s (32 k-points, spin-polarised) on 4 vCPUs (AMD EPYC), summing to 3.7 min.", "r²SCAN+U single point, 24 runs (spin-polarised): from 18 s (30 atoms, 108 k-points, light settings) to 6.1 min (120 atoms, 36 k-points, light settings) on 16 vCPUs (AMD EPYC), summing to 32 min.", "r²SCAN+U search for the lowest filling of the orbitals, 3 runs (30 atoms, 18 k-points, spin-polarised, light settings): 42 s to 21 min each on 4 vCPUs (AMD EPYC), summing to 41 min.", "r²SCAN+U relaxation (30 atoms, 144 k-points, spin-polarised, 5 steps): 51 s on 16 vCPUs (AMD EPYC).", "r²SCAN+U single point with band energies, 2 runs (30 atoms, 320 k-points, spin-polarised): 52 s (bands at 6 k-points) and 2.0 min (bands at 98 k-points) on 16 vCPUs (AMD EPYC).", "Together these used 13 vCPU-hours."]}}